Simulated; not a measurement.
{"formula": "Ce2Zn5Pb", "space_group": "Cmcm", "property": "plasma frequency and Fermi velocity", "method": {"name": "r²SCAN", "program": "The DFT code and BoltzTraP2 26.3.1", "known_error": "In our tests on 28 metals, its plasma frequencies missed the measured ones by 13% in the median and were mostly too high, most of all in the magnets Fe and FeSn, at 1.7 and 2.6 times the measured."}, "notes": ["BoltzTraP2 interpolated the bands from 726 irreducible k-points. The sums over the Fermi surface are at 300 K, without spin–orbit coupling. The plasma frequency is Drude's, unscreened. All electrons are taken to have one mean free path λ, which isn't calculated. Correlations that make electrons heavier are left out.", "These are the figures of the magnetic order that is given, and can change much with that order.", "Where Ce's 4f states lie at the Fermi level, their correlation can make the real velocity and plasma frequency far lower.", "The remaining notes are on the crystal's structure and ground state.", "r²SCAN leaves the 4f electron of trivalent Ce at the Fermi level, which can make an insulator a metal. A partly filled 4f shell has several states in r²SCAN, and a calculation can end in one that is up to 0.1 eV per atom above the lowest.", "r²SCAN can give a metal moments that are too large, or that the real one lacks, and can choose the wrong order."], "caution": "The crystal's structure or ground state is in some doubt; see the notes after the results.", "values": {"plasma_frequency_eV": 2.38, "rms_fermi_velocity_1e5_m_per_s": 2.96, "resistivity_times_mean_free_path_1e-16_ohm_m2": 30.3, "lowest_plasma_frequency_eV": 1.35, "highest_plasma_frequency_eV": 3.41, "resistivity_times_mean_free_path_along_best_axis_1e-16_ohm_m2": 16.2, "resistivity_times_mean_free_path_along_worst_axis_1e-16_ohm_m2": 76.4, "spin_polarisation_of_current_percent": -22}, "structure": {"cell": {"a": 4.502, "b": 16.647, "c": 9.09}, "sites": [["Ce", "4a", 0, 0, 0], ["Ce", "4c", 0, 0.2062, 0.25], ["Zn", "4c", 0, 0.3921, 0.25], ["Zn", "8f", 0, 0.1857, 0.6102], ["Zn", "8f", 0, 0.3397, 0.5129], ["Pb", "4c", 0, 0.5556, 0.25]], "relaxed_in": "r²SCAN", "starting_structure": "a measured one from the Crystallography Open Database"}, "ground_state": {"method": "r²SCAN", "program": "dft", "energy_above_hull_meV_per_atom": 0, "magnetic_order": "ferromagnetic", "kind_of_order_is_decided_in_this_method": false}, "notes_on_the_results": {"notes": ["The plasma frequency is 3.41 eV along a, 1.89 along c and 1.35 along b, with a root mean square of 2.38.", "The resistivity times λ is 16.2 × 10⁻¹⁶ Ω m² along a, 41.1 along c and 76.4 along b, with a harmonic mean of 30.3.", "The mean plasma frequency is 1.49 eV for the majority spin and 1.86 eV for the minority spin, which add in squares. In these sums the two spins have 0.34 and 0.19 states per eV and atom, with root-mean-square velocities of 2.32 and 3.84 × 10⁵ m/s. With one relaxation time, the current's spin polarisation is 22%, in favour of the minority spin.", "The remaining notes are on the crystal's structure and ground state.", "The magnetic order is undecided, since the lowest states are too close to rank with confidence."]}, "run_times": {"this_property": ["r²SCAN single point with band energies, 7 runs (16 atoms, 270 k-points, spin-polarised): from 11 min (bands at 285 k-points) to 14 min (bands at 56 k-points) on 16 vCPUs (AMD EPYC), summing to 86 min.", "BoltzTraP2, band interpolation and Boltzmann transport, 4 runs (16 atoms): from 5 s (17 bands, 56 irreducible k-points) to 9 s (17 bands, 726 irreducible k-points) on 4 vCPUs (AMD EPYC), summing to 25 s.", "Together these used 23 vCPU-hours."]}}